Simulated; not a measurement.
{"formula": "BaPdZn2", "space_group": "R3m", "property": "electric field gradients and quadrupole couplings", "method": {"name": "r²SCAN", "program": "our DFT code", "known_error": "In our tests on 74 crystals, 83 quadrupole couplings of various elements lay typically 10% from the measured ones, and within 25% four times in five, though small ones can be far off."}, "notes": ["The gradients are for atoms at rest. Vzz is the tensor's principal value of largest size. A coupling is the size of eQVzz/h, for the isotope's tabulated quadrupole moment Q (Stone, IAEA, INDC(NDS)-0833, 2021). A site's number counts its element's sites in the structure's order.", "The gradient at Pd is what is left of large parts that cancel. In our repeats of gradients over 0.3 × 10²¹ V/m² that passed our other checks, our DFT code's and VASP's sizes differed by over a quarter at 3 of 36 sites of Pd and 12 of 55 of Pt."], "caution": "Some of these results are doubtful; see the notes after them.", "structure": {"cell": {"a": 4.453, "c": 16.987}, "sites": [["Ba", "3a", 0, 0, 0], ["Pd", "3a", 0, 0, 0.1881], ["Zn", "3a", 0, 0, 0.5111], ["Zn", "3a", 0, 0, 0.8116]], "relaxed_in": "r²SCAN", "starting_structure": "a calculated one from the Alexandria database"}, "values": {"sites": {"Ba": {"Vzz_1e21_V_per_m2": -12.7, "asymmetry": 0.0, "isotope": "137Ba", "quadrupole_coupling_size_MHz": 72.7, "highest_NQR_line_MHz": 36.4}, "Pd": {"Vzz_1e21_V_per_m2": 11.2, "asymmetry": 0.0, "isotope": "105Pd", "quadrupole_coupling_size_MHz": 178, "highest_NQR_line_MHz": 53.5}, "Zn1": {"Vzz_1e21_V_per_m2": 9.2, "asymmetry": 0.0, "Vzz_axis": "along c", "isotope": "67Zn", "quadrupole_coupling_size_MHz": 27.1, "highest_NQR_line_MHz": 8.14}, "Zn2": {"Vzz_1e21_V_per_m2": 8.08, "asymmetry": 0.0, "Vzz_axis": "along c", "isotope": "67Zn", "quadrupole_coupling_size_MHz": 23.8, "highest_NQR_line_MHz": 7.15}}}, "ground_state": {"method": "r²SCAN", "program": "our DFT code", "energy_above_hull_meV_per_atom": 6, "magnetic_order": "none"}, "notes_on_the_results": {"notes": ["At Ba and Pd, a coarser mesh of k-points may change the gradient by up to a quarter, or by 0.04 × 10²¹ V/m² where it is small.", "The remaining notes are on the crystal's structure and ground state.", "The crystal lies 6 meV per atom above another structure of this formula, one from OQMD in space group Cmcm."]}, "run_times": {"this_property": ["Our DFT code, r²SCAN single point with electric field gradients, 2 runs (4 atoms): 22 s (5,324 k-points) and 47 s (12,800 k-points) on 16 vCPUs (Intel Xeon)."]}}